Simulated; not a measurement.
{"formula": "BaSr2SnCl8", "space_group": "Pmmm", "property": "orbital make-up of the electronic states", "method": {"name": "r²SCAN+rVV10, with Löwdin's projections of the states", "program": "our DFT code", "known_error": "In our tests on 61 crystals, our DFT code and VASP agreed within 0.05 eV on a centre and 1 point on a share nine times in ten, but another choice of orbitals often changes a share by 10 to 60% of itself, and typically moves a centre by 0.1 eV, or by 0.3 for an early metal's d and 0.7 for a metal's p."}, "notes": ["Our DFT code projects the states on free atoms' orbitals, made orthogonal by Löwdin's method, and our own script averages over energy, so counts and shares are approximate.", "A shell's centre is the mean energy of the middle 80% of its filled states, over all its element's atoms, and its marks are the means around their 10% and 90% points. Its count includes its share of the bonds, so a formally empty shell has one too.", "Energies are from the valence-band top, and states are counted down to −17 eV. A shell may have gaps between its marks, so its centre is a mean and needn't be a level. Weight in a distant band can pull a mark far out, and the centre too.", "The shares of the highest filled and the lowest empty state are means over any states that are degenerate with them. Those within 0.3 eV can differ, since a flatter band nearby can outweigh that state.", "The rest of the states lies in shells that aren't named, such as most elements' outer s, or in no orbital, as between the atoms. Most metals' empty p shells aren't projected on, so their neighbours' counts and shares take in part of that weight.", "The empty d shells of Ba and Sr are projected on for the shares, and not for the counts.", "The d shells of Ba and Sr are wide enough to take in part of the neighbours' states, so their weight in the filled states can be too high.", "These states are calculated without spin–orbit coupling, which would split Ba 5p and Sn 5p.", "The remaining notes are on the crystal's structure and ground state.", "The gap of a halide in r²SCAN+rVV10 is typically 25 to 35% too narrow, by our tests."], "values": {"filled_shells": {"Ba 5p": {"electrons_per_atom": 6.0, "centre_eV": -11.04, "lower_mark_eV": -11.5, "upper_mark_eV": -10.8}, "Sn 5s": {"electrons_per_atom": 2.0, "centre_eV": -4.24, "lower_mark_eV": -6.1, "upper_mark_eV": -0.2}, "Sn 5p": {"electrons_per_atom": 1.2, "centre_eV": null, "lower_mark_eV": null, "upper_mark_eV": -1.9}, "Cl 3p": {"electrons_per_atom": 5.7, "centre_eV": -1.99, "lower_mark_eV": -3.1, "upper_mark_eV": -1.0}}, "shares_within_0.3_eV_of_the_valence_band_top_percent": {"Cl 3p": 68, "Sn 5s": 29, "Sr 4d": 1, "Ba 5d": 1, "the rest": 1}, "shares_within_0.3_eV_of_the_conduction_band_bottom_percent": {"Sn 5p": 67, "Cl 3p": 10, "Sr 4d": 7, "Ba 5d": 3, "the rest": 13}, "shares_of_the_highest_filled_state_percent": {"Cl 3p": 67, "Sn 5s": 31, "Ba 5d": 1, "the rest": 1}, "shares_of_the_lowest_empty_state_percent": {"Sn 5p": 67, "Cl 3p": 11, "Sr 4d": 7, "the rest": 16}}, "structure": {"cell": {"a": 4.986, "b": 7.024, "c": 9.854}, "sites": [["Ba", "1a", 0, 0, 0], ["Sr", "2t", 0.5, 0.5, 0.2565], ["Sn", "1c", 0, 0, 0.5], ["Cl", "2o", 0.5, 0.2621, 0], ["Cl", "2p", 0.5, 0.2441, 0.5], ["Cl", "4u", 0, 0.255, 0.2604]], "relaxed_in": "r²SCAN+rVV10", "starting_structure": "a calculated one from the Alexandria database"}, "ground_state": {"method": "r²SCAN+rVV10", "program": "our DFT code", "energy_above_hull_meV_per_atom": 35, "magnetic_order": "none"}, "notes_on_the_results": {"notes": ["Part of Sn 5p lies far down, among the s bands, which pull its lower mark down to −14.2 eV, and can pull its centre too, which comes out at −4.49 eV, so neither is given as a value.", "The highest energy at which Ba 5p holds most of the states is −10.86 eV, and the next band begins 4.85 eV above that.", "The remaining notes are on the crystal's structure and ground state.", "The crystal's relaxation began in space group P2/m with 12 atoms in the primitive cell, and ended within 0.03 Å of the higher symmetry of space group Pmmm."]}, "run_times": {"this_property": ["Our DFT code, r²SCAN+rVV10 single point with density of states, 2 runs (12 atoms, 60 k-points, 528-point k-mesh for the density of states): 52 to 63 s each on 16 vCPUs (Intel Xeon).", "Of these, the runs added for the analysis of the shells (methods run: r²SCAN+rVV10) used 14 vCPU-minutes.", "Of these, the runs added for the analysis of the band edges (methods run: r²SCAN+rVV10) used 17 vCPU-minutes.", "A calculation may also rest on runs that weren't added for it."]}}